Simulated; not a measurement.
{"formula": "MgIn2SnBr6", "space_group": "R3", "property": "orbital make-up of the electronic states", "method": {"name": "r²SCAN+rVV10, with Löwdin's projections of the states", "program": "our DFT code", "known_error": "In our tests on 61 crystals, our DFT code and VASP agreed within 0.05 eV on a centre and 1 point on a share nine times in ten, but another choice of orbitals often changes a share by 10 to 60% of itself, and typically moves a centre by 0.1 eV, or by 0.3 for an early metal's d and 0.7 for a metal's p."}, "notes": ["Our DFT code projects the states on free atoms' orbitals, made orthogonal by Löwdin's method, and our own script averages over energy, so counts and shares are approximate.", "A shell's centre is the mean energy of the middle 80% of its filled states, over all its element's atoms, and its marks are the means around their 10% and 90% points. Its count includes its share of the bonds, so a formally empty shell has one too.", "Energies are from the valence-band top, and states are counted down to −17 eV. A shell may have gaps between its marks, so its centre is a mean and needn't be a level. Weight in a distant band can pull a mark far out, and the centre too.", "The shares of the highest filled and the lowest empty state are means over any states that are degenerate with them. Those within 0.3 eV can differ, since a flatter band nearby can outweigh that state.", "The rest of the states lies in shells that aren't named, such as most elements' outer s, or in no orbital, as between the atoms. Most metals' empty p shells aren't projected on, so their neighbours' counts and shares take in part of that weight.", "These states are calculated without spin–orbit coupling, which would split Br 4p, In 5p and Sn 5p.", "The remaining notes are on the crystal's structure and ground state.", "The gap of a halide in r²SCAN+rVV10 is typically 25 to 35% too narrow, by our tests."], "structure": {"cell": {"a": 7.79, "c": 18.38}, "sites": [["Mg", "3a", 0, 0, 0], ["In", "3a", 0, 0, 0.228], ["In", "3a", 0, 0, 0.7288], ["Sn", "3a", 0, 0, 0.4993], ["Br", "9b", 0.0311, 0.6014, 0.7543], ["Br", "9b", 0.0929, 0.3474, 0.5903]], "relaxed_in": "r²SCAN+rVV10", "starting_structure": "a calculated one from the Alexandria database"}, "values": {"filled_shells": {"In 5s": {"electrons_per_atom": 2.0, "centre_eV": -2.16, "lower_mark_eV": -4.1, "upper_mark_eV": -0.2}, "In 5p": {"electrons_per_atom": 0.8, "centre_eV": null, "lower_mark_eV": null, "upper_mark_eV": -1.4}, "Sn 5s": {"electrons_per_atom": 2.0, "centre_eV": -4.82, "lower_mark_eV": -7.4, "upper_mark_eV": -0.2}, "Sn 5p": {"electrons_per_atom": 1.4, "centre_eV": null, "lower_mark_eV": null, "upper_mark_eV": -2.1}, "Br 4p": {"electrons_per_atom": 5.5, "centre_eV": -2.24, "lower_mark_eV": -4.0, "upper_mark_eV": -0.8}}, "shares_within_0.3_eV_of_the_valence_band_top_percent": {"Br 4p": 61, "In 5s": 24, "Sn 5s": 12, "In 5p": 1, "the rest": 2}, "shares_within_0.3_eV_of_the_conduction_band_bottom_percent": {"Sn 5p": 50, "In 5p": 14, "Br 4p": 10, "In 5s": 1, "the rest": 25}, "shares_of_the_highest_filled_state_percent": {"Br 4p": 62, "In 5s": 20, "Sn 5s": 16, "the rest": 2}, "shares_of_the_lowest_empty_state_percent": {"Sn 5p": 52, "In 5p": 7, "Br 4p": 6, "the rest": 35}}, "ground_state": {"method": "r²SCAN+rVV10", "program": "our DFT code", "energy_above_hull_meV_per_atom": 70, "magnetic_order": "none"}, "notes_on_the_results": {"notes": ["Part of In 5p lies far down, among the s bands, which pull its lower mark down to −14.5 eV, and can pull its centre too, which comes out at −4.17 eV, so neither is given as a value.", "Part of Sn 5p lies far down, among the s bands, which pull its lower mark down to −14.4 eV, and can pull its centre too, which comes out at −4.68 eV, so neither is given as a value."]}, "run_times": {"this_property": ["Our DFT code, r²SCAN+rVV10 single point with density of states (10 atoms, 4×4×4 k-mesh, 9×9×9 k-mesh for the density of states): 39 s on 16 vCPUs (Intel Xeon)."]}}